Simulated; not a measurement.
{"formula": "SrMn2P4", "space_group": "I4/mmm", "property": "electric field gradients and quadrupole couplings", "method": {"name": "r²SCAN", "program": "dft", "known_error": "In our tests on 74 crystals, none a known magnet or with a U, 83 quadrupole couplings lay typically 10% from the measured ones, but small ones can be far off, and in four salts with nearly degenerate d orbitals Fe's Mössbauer splittings were mostly 1.6 to 3 times too large."}, "notes": ["The gradients are for atoms at rest. Vzz is the tensor's principal value of largest size. A coupling is the size of eQVzz/h, for the isotope's tabulated quadrupole moment Q (Stone, IAEA, INDC(NDS)-0833, 2021).", "The remaining notes are on the crystal's structure and ground state.", "r²SCAN can give a metal moments that are too large, or that the real one lacks, and can choose the wrong order."], "caution": "Some of these results are doubtful; see the notes after them.", "structure": {"cell": {"a": 6.795, "c": 5.455}, "sites": [["Sr", "2a", 0, 0, 0], ["Mn", "4d", 0, 0.5, 0.25], ["P", "8j", 0.2614, 0.5, 0]], "relaxed_in": "r²SCAN", "starting_structure": "a calculated one from the Alexandria database"}, "values": {"sites": {"Sr": {"Vzz_1e21_V_per_m2": -3.21, "asymmetry": 0.0, "isotope": "87Sr", "quadrupole_coupling_size_MHz": 23.7, "highest_NQR_line_MHz": 3.95}, "Mn": {"Vzz_1e21_V_per_m2": 1.96, "asymmetry": 0.81, "Vzz_axis": "at right angles to c", "isotope": "55Mn", "quadrupole_coupling_size_MHz": 15.7, "highest_NQR_line_MHz": 4.27}, "P": {"Vzz_1e21_V_per_m2": 8.14, "asymmetry": 0.9}}}, "ground_state": {"method": "r²SCAN", "program": "dft", "energy_above_hull_meV_per_atom": 154, "magnetic_order": "antiferromagnetic"}, "notes_on_the_results": {"notes": ["By Löwdin's projections, Mn's d orbitals hold 5.93 electrons, and dxy + dx²−y² − (dxz + dyz)/2 − dz² is +0.04, with z along the axis of Vzz. These counts move charge from anions to cations, so they compare only between sites with like neighbours, and to about 0.03 electron. A positive imbalance makes Vzz more positive, but uneven p orbitals, which aren't counted, often outweigh it.", "At Sr and P, a coarser mesh of k-points may change the gradient by up to a quarter, or by 0.04 × 10²¹ V/m² where it is small.", "The gradients are those of the magnetic state, whose order, uneven filling of the orbitals or slight distortion can give a site a gradient or an asymmetry that the structure's symmetry forbids. Where it makes a site's atoms differ, the largest is given. Vzz runs from −3.21 to −1.92 at Sr and from +7.46 to +8.14 at P. An NQR line leaves out the hyperfine field of that order, which would split it.", "Where the asymmetry is near 1, Vzz's sign and axis say little.", "The remaining notes are on the crystal's structure and ground state.", "In its magnetic order, a distortion shifts atoms by up to 0.01 Å, which is averaged out in the structure that is given."]}, "run_times": {"this_property": ["r²SCAN single point with electric field gradients, 2 runs (28 atoms, spin-polarised): 25 s (100 k-points) and 33 s (192 k-points) on 16 vCPUs (Intel Xeon).", "r²SCAN single point (28 atoms, 192 k-points, spin-polarised): 22 s on 16 vCPUs (AMD EPYC).", "Together these used 21 vCPU-minutes."]}}